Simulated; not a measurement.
{"series": "Quadrupole couplings: pairs of H in oxygen vacancies in amorphous InGaZnO₄ of low density (4.75 g/cm³)", "what_changes": "the site", "about": "These values are gathered from the members' own records, and the series may have further members that aren't given here. A pair of members is compared in the methods that have both. The methods disagree on it if two put it in opposite orders, each by more than any stated margin, and it's otherwise too close to tell if one is within that margin. Signs are counted likewise. A percentage is null where the mean size is within the margin. Agreement between methods doesn't show that they're right.", "quantities": [{"quantity": "the size of ⁷¹Ga's C_Q at the nearest metal to an H on metal at charge 0, in MHz", "methods_and_checks": ["Plane-wave PAW DFT in VASP 6.6.1, with the potentials In_d, Ga_d_GW, Zn, O and H, at 450 eV, in a periodic amorphous cell of about 72 metal atoms, made self-consistent at the one k-point (¼, ¼, ¼). Each run begins with a rough one in PBEsol, which in a charged cell gives a BRMIX warning, as it starts from neutral atoms. Every run is a single point at a structure that r²SCAN relaxed in our DFT code, in a cell that a learned potential had quenched. A defect's structure is a minimum from a search about one site. It needn't be the lowest there, nor its charge the stable one. The cell has one defect for about 100 O, and a uniform background cancels any charge. Its O are matched to the perfect film's by the least movement, which also names any vacant site, and a distance from the defect is from the nearest of that site and its H. r²SCAN and LAK are meta-GGAs, and HSE06 is a screened hybrid. A quadrupole coupling, as NMR sees it, is C_Q = eQV_zz/h, where V_zz is the largest principal value in size of the electric field gradient at the nucleus, with the atoms at rest and no spin. η is that tensor's asymmetry, from 0 to 1, and near 1 the sign of C_Q means little. Q is 2.85783 for ²H, −25.58 for ¹⁷O, 772 for ¹¹⁵In, 107 for ⁷¹Ga and 122 for ⁶⁷Zn, in mb (Pyykkö, Mol. Phys. 116, 1328, 2018), the last good to 8%. The cores are frozen, so their polarisation is left out. The atoms described are any H, any hydroxyl's O, the nearest metal to any H on metal and, where electrons are trapped, the nearby metal or pair of metals whose spheres gain most s electrons in r²SCAN. Beside an H, those must also match the metals that hold the electrons in our DFT code. If that leaves no O or no metal, the most changed one is added, which is that within 4 Å whose 1s level the defect moves most, up or down. In, Ga and Zn count as bonded to O within 2.65, 2.35 and 2.5 Å, and to H within 2.45, 2.2 and 2.25, and H to O within 1.3. Against PySCF's r²SCAN with all electrons in 11 small molecules, the gradients at In, Ga and Zn were on average 10 to 12% too small with the usual potentials, and 2 to 4% with semicore ones, which free the next s and p shells. With either they were about 4% too small at O, and 3% too large at H. In four cells of amorphous InGaZnO₄, semicore potentials raised In's by 10%, Ga's by 9% and Zn's by 4%. No value here is corrected for that. In five defects' cells with the usual potentials, a cutoff of 600 eV or four k-points moved an element's in r²SCAN by under 1% on average. No larger cell was tried, and no second code has repeated a film. Against seven measured couplings of Zn, Ga and O in crystalline oxides and hydroxides, r²SCAN's median miss was 20%, which misses our bar of 15%, LAK's 20% and HSE06's 18%. r²SCAN's were 20 to 26% too small at three Ga, 43% at the one Zn, and up to 17% too large at three O. With semicore potentials, which we tried afterwards, its median miss was 18%. We found none at In or H, or in a film."], "members": [{"member": "cell 1, site 149, Ga 39 (3 O and 1 H)", "r²SCAN": 22.9, "LAK": 22.8, "HSE06": 23.6}, {"member": "cell 2, site 135, Ga 38 (3 O and 2 H)", "r²SCAN": 37.7, "LAK": 37.5, "HSE06": 38.8}, {"member": "cell 3, site 119, from a later search, Ga 46 (3 O and 1 H)", "note": "Its form leaves a lasting rearrangement of the film.", "r²SCAN": 5.2, "LAK": 5.2, "HSE06": 5.4}, {"member": "cell 5, site 150, Ga 28 (3 O and 1 H)", "r²SCAN": 18.3, "LAK": 18.4, "HSE06": 19.0}, {"member": "cell 6, site 102, Ga 34 (3 O and 1 H)", "r²SCAN": 19.8, "LAK": 19.6, "HSE06": 20.2}, {"member": "cell 7, site 148, Ga 44 (3 O and 1 H)", "r²SCAN": 30.9, "LAK": 30.8, "HSE06": 31.5}, {"member": "cell 8, site 99, Ga 42 (3 O and 1 H)", "note": "Its form lies over another that a wider search found at its site.", "r²SCAN": 10.6, "LAK": 10.4, "HSE06": 10.6}, {"member": "cell 8, site 99, from a later search, Ga 42 (3 O and 1 H)", "note": "Its form leaves a lasting rearrangement of the film.", "r²SCAN": 11.2, "LAK": 11.0, "HSE06": 11.2}], "agreement": {"margin": 0.2, "all methods": {"on_each_member's_sign": {"agree": 8, "disagree": 0}, "on_each_pair's_order": {"agree": 28, "disagree": 0}}, "LAK against r²SCAN": {"on_each_member's_sign": {"agree": 8, "disagree": 0}, "on_each_pair's_order": {"agree": 28, "disagree": 0}, "mean_difference": -0.112, "mean_absolute_difference_as_percent_of_the_mean_size": 0.7, "mean_absolute_difference_in_changes_between_members_as_percent_of_their_mean_size": 1.0}, "HSE06 against r²SCAN": {"on_each_member's_sign": {"agree": 8, "disagree": 0}, "on_each_pair's_order": {"agree": 28, "disagree": 0}, "mean_difference": 0.462, "mean_absolute_difference_as_percent_of_the_mean_size": 2.4, "mean_absolute_difference_in_changes_between_members_as_percent_of_their_mean_size": 3.5}}}, {"quantity": "the size of ⁷¹Ga's C_Q at the nearest metal to an H on metal at charge +2, in MHz", "methods_and_checks": ["Plane-wave PAW DFT in VASP 6.6.1, with the potentials In_d, Ga_d_GW, Zn, O and H, at 450 eV, in a periodic amorphous cell of about 72 metal atoms, made self-consistent at the one k-point (¼, ¼, ¼). Each run begins with a rough one in PBEsol, which in a charged cell gives a BRMIX warning, as it starts from neutral atoms. Every run is a single point at a structure that r²SCAN relaxed in our DFT code, in a cell that a learned potential had quenched. A defect's structure is a minimum from a search about one site. It needn't be the lowest there, nor its charge the stable one. The cell has one defect for about 100 O, and a uniform background cancels any charge. Its O are matched to the perfect film's by the least movement, which also names any vacant site, and a distance from the defect is from the nearest of that site and its H. r²SCAN and LAK are meta-GGAs, and HSE06 is a screened hybrid. A quadrupole coupling, as NMR sees it, is C_Q = eQV_zz/h, where V_zz is the largest principal value in size of the electric field gradient at the nucleus, with the atoms at rest and no spin. η is that tensor's asymmetry, from 0 to 1, and near 1 the sign of C_Q means little. Q is 2.85783 for ²H, −25.58 for ¹⁷O, 772 for ¹¹⁵In, 107 for ⁷¹Ga and 122 for ⁶⁷Zn, in mb (Pyykkö, Mol. Phys. 116, 1328, 2018), the last good to 8%. The cores are frozen, so their polarisation is left out. The atoms described are any H, any hydroxyl's O, the nearest metal to any H on metal and, where electrons are trapped, the nearby metal or pair of metals whose spheres gain most s electrons in r²SCAN. Beside an H, those must also match the metals that hold the electrons in our DFT code. If that leaves no O or no metal, the most changed one is added, which is that within 4 Å whose 1s level the defect moves most, up or down. In, Ga and Zn count as bonded to O within 2.65, 2.35 and 2.5 Å, and to H within 2.45, 2.2 and 2.25, and H to O within 1.3. Against PySCF's r²SCAN with all electrons in 11 small molecules, the gradients at In, Ga and Zn were on average 10 to 12% too small with the usual potentials, and 2 to 4% with semicore ones, which free the next s and p shells. With either they were about 4% too small at O, and 3% too large at H. In four cells of amorphous InGaZnO₄, semicore potentials raised In's by 10%, Ga's by 9% and Zn's by 4%. No value here is corrected for that. In five defects' cells with the usual potentials, a cutoff of 600 eV or four k-points moved an element's in r²SCAN by under 1% on average. No larger cell was tried, and no second code has repeated a film. Against seven measured couplings of Zn, Ga and O in crystalline oxides and hydroxides, r²SCAN's median miss was 20%, which misses our bar of 15%, LAK's 20% and HSE06's 18%. r²SCAN's were 20 to 26% too small at three Ga, 43% at the one Zn, and up to 17% too large at three O. With semicore potentials, which we tried afterwards, its median miss was 18%. We found none at In or H, or in a film."], "members": [{"member": "cell 1, site 149, Ga 39 (3 O and 1 H)", "r²SCAN": 12.3, "LAK": 12.2, "HSE06": 12.7}, {"member": "cell 2, site 135, Ga 38 (3 O and 1 H)", "r²SCAN": 32.3, "LAK": 32.3, "HSE06": 33.1}, {"member": "cell 5, site 150, Ga 28 (3 O and 1 H)", "r²SCAN": 20.6, "LAK": 20.7, "HSE06": 21.6}, {"member": "cell 6, site 102, Ga 34 (3 O and 1 H)", "r²SCAN": 14.8, "LAK": 14.7}, {"member": "cell 7, site 148, Ga 44 (3 O and 1 H)", "r²SCAN": 10.9, "LAK": 11.2, "HSE06": 11.1}, {"member": "cell 8, site 99, Ga 42 (3 O and 1 H)"}]}, {"quantity": "the size of ²H's C_Q at an H on metal at charge 0, in MHz", "methods_and_checks": ["Plane-wave PAW DFT in VASP 6.6.1, with the potentials In_d, Ga_d_GW, Zn, O and H, at 450 eV, in a periodic amorphous cell of about 72 metal atoms, made self-consistent at the one k-point (¼, ¼, ¼). Each run begins with a rough one in PBEsol, which in a charged cell gives a BRMIX warning, as it starts from neutral atoms. Every run is a single point at a structure that r²SCAN relaxed in our DFT code, in a cell that a learned potential had quenched. A defect's structure is a minimum from a search about one site. It needn't be the lowest there, nor its charge the stable one. The cell has one defect for about 100 O, and a uniform background cancels any charge. Its O are matched to the perfect film's by the least movement, which also names any vacant site, and a distance from the defect is from the nearest of that site and its H. r²SCAN and LAK are meta-GGAs, and HSE06 is a screened hybrid. A quadrupole coupling, as NMR sees it, is C_Q = eQV_zz/h, where V_zz is the largest principal value in size of the electric field gradient at the nucleus, with the atoms at rest and no spin. η is that tensor's asymmetry, from 0 to 1, and near 1 the sign of C_Q means little. Q is 2.85783 for ²H, −25.58 for ¹⁷O, 772 for ¹¹⁵In, 107 for ⁷¹Ga and 122 for ⁶⁷Zn, in mb (Pyykkö, Mol. Phys. 116, 1328, 2018), the last good to 8%. The cores are frozen, so their polarisation is left out. The atoms described are any H, any hydroxyl's O, the nearest metal to any H on metal and, where electrons are trapped, the nearby metal or pair of metals whose spheres gain most s electrons in r²SCAN. Beside an H, those must also match the metals that hold the electrons in our DFT code. If that leaves no O or no metal, the most changed one is added, which is that within 4 Å whose 1s level the defect moves most, up or down. In, Ga and Zn count as bonded to O within 2.65, 2.35 and 2.5 Å, and to H within 2.45, 2.2 and 2.25, and H to O within 1.3. Against PySCF's r²SCAN with all electrons in 11 small molecules, the gradients at In, Ga and Zn were on average 10 to 12% too small with the usual potentials, and 2 to 4% with semicore ones, which free the next s and p shells. With either they were about 4% too small at O, and 3% too large at H. In four cells of amorphous InGaZnO₄, semicore potentials raised In's by 10%, Ga's by 9% and Zn's by 4%. No value here is corrected for that. In five defects' cells with the usual potentials, a cutoff of 600 eV or four k-points moved an element's in r²SCAN by under 1% on average. No larger cell was tried, and no second code has repeated a film. Against seven measured couplings of Zn, Ga and O in crystalline oxides and hydroxides, r²SCAN's median miss was 20%, which misses our bar of 15%, LAK's 20% and HSE06's 18%. r²SCAN's were 20 to 26% too small at three Ga, 43% at the one Zn, and up to 17% too large at three O. With semicore potentials, which we tried afterwards, its median miss was 18%. We found none at In or H, or in a film."], "members": [{"r²SCAN": 0.067, "LAK": 0.07, "HSE06": 0.067}, {"r²SCAN": 0.073, "LAK": 0.077, "HSE06": 0.074}, {"r²SCAN": 0.064, "LAK": 0.067, "HSE06": 0.068}, {"r²SCAN": 0.074, "LAK": 0.077, "HSE06": 0.074}, {"note": "Its form lies over another that a wider search found at its site.", "r²SCAN": 0.058, "LAK": 0.059, "HSE06": 0.061}, {"note": "Its form lies over another that a wider search found at its site.", "r²SCAN": 0.03, "LAK": 0.031, "HSE06": 0.031}, {"note": "Its form leaves a lasting rearrangement of the film.", "r²SCAN": 0.078, "LAK": 0.081, "HSE06": 0.08}, {"note": "Its form leaves a lasting rearrangement of the film.", "r²SCAN": 0.04, "LAK": 0.042, "HSE06": 0.042}, {"r²SCAN": 0.063, "LAK": 0.066, "HSE06": 0.063}, {"HSE06": 0.045}, {"r²SCAN": 0.032, "LAK": 0.033, "HSE06": 0.032}, {"r²SCAN": 0.082, "LAK": 0.086, "HSE06": 0.085}, {"r²SCAN": 0.034, "LAK": 0.035, "HSE06": 0.035}, {"r²SCAN": 0.095, "LAK": 0.099, "HSE06": 0.097}, {"r²SCAN": 0.083, "LAK": 0.086, "HSE06": 0.083}, {"r²SCAN": 0.063, "LAK": 0.066, "HSE06": 0.065}, {"note": "Its form lies over another that a wider search found at its site.", "r²SCAN": 0.067, "LAK": 0.07, "HSE06": 0.068}, {"note": "Its form lies over another that a wider search found at its site.", "r²SCAN": 0.057, "LAK": 0.06, "HSE06": 0.059}, {"note": "Its form leaves a lasting rearrangement of the film.", "r²SCAN": 0.066, "LAK": 0.069, "HSE06": 0.067}, {"note": "Its form leaves a lasting rearrangement of the film.", "r²SCAN": 0.066, "LAK": 0.069, "HSE06": 0.068}]}, {"quantity": "the size of ²H's C_Q at an H on metal at charge +2, in MHz", "methods_and_checks": ["Plane-wave PAW DFT in VASP 6.6.1, with the potentials In_d, Ga_d_GW, Zn, O and H, at 450 eV, in a periodic amorphous cell of about 72 metal atoms, made self-consistent at the one k-point (¼, ¼, ¼). Each run begins with a rough one in PBEsol, which in a charged cell gives a BRMIX warning, as it starts from neutral atoms. Every run is a single point at a structure that r²SCAN relaxed in our DFT code, in a cell that a learned potential had quenched. A defect's structure is a minimum from a search about one site. It needn't be the lowest there, nor its charge the stable one. The cell has one defect for about 100 O, and a uniform background cancels any charge. Its O are matched to the perfect film's by the least movement, which also names any vacant site, and a distance from the defect is from the nearest of that site and its H. r²SCAN and LAK are meta-GGAs, and HSE06 is a screened hybrid. A quadrupole coupling, as NMR sees it, is C_Q = eQV_zz/h, where V_zz is the largest principal value in size of the electric field gradient at the nucleus, with the atoms at rest and no spin. η is that tensor's asymmetry, from 0 to 1, and near 1 the sign of C_Q means little. Q is 2.85783 for ²H, −25.58 for ¹⁷O, 772 for ¹¹⁵In, 107 for ⁷¹Ga and 122 for ⁶⁷Zn, in mb (Pyykkö, Mol. Phys. 116, 1328, 2018), the last good to 8%. The cores are frozen, so their polarisation is left out. The atoms described are any H, any hydroxyl's O, the nearest metal to any H on metal and, where electrons are trapped, the nearby metal or pair of metals whose spheres gain most s electrons in r²SCAN. Beside an H, those must also match the metals that hold the electrons in our DFT code. If that leaves no O or no metal, the most changed one is added, which is that within 4 Å whose 1s level the defect moves most, up or down. In, Ga and Zn count as bonded to O within 2.65, 2.35 and 2.5 Å, and to H within 2.45, 2.2 and 2.25, and H to O within 1.3. Against PySCF's r²SCAN with all electrons in 11 small molecules, the gradients at In, Ga and Zn were on average 10 to 12% too small with the usual potentials, and 2 to 4% with semicore ones, which free the next s and p shells. With either they were about 4% too small at O, and 3% too large at H. In four cells of amorphous InGaZnO₄, semicore potentials raised In's by 10%, Ga's by 9% and Zn's by 4%. No value here is corrected for that. In five defects' cells with the usual potentials, a cutoff of 600 eV or four k-points moved an element's in r²SCAN by under 1% on average. No larger cell was tried, and no second code has repeated a film. Against seven measured couplings of Zn, Ga and O in crystalline oxides and hydroxides, r²SCAN's median miss was 20%, which misses our bar of 15%, LAK's 20% and HSE06's 18%. r²SCAN's were 20 to 26% too small at three Ga, 43% at the one Zn, and up to 17% too large at three O. With semicore potentials, which we tried afterwards, its median miss was 18%. We found none at In or H, or in a film."], "members": [{"r²SCAN": 0.078, "LAK": 0.082, "HSE06": 0.081}, {"r²SCAN": 0.072, "LAK": 0.075, "HSE06": 0.073}, {"r²SCAN": 0.038, "LAK": 0.04, "HSE06": 0.039}, {"note": "Its form leaves a lasting rearrangement of the film.", "r²SCAN": 0.062, "LAK": 0.065, "HSE06": 0.062}, {"r²SCAN": 0.082, "LAK": 0.086, "HSE06": 0.084}, {"r²SCAN": 0.071, "LAK": 0.074, "HSE06": 0.073}, {"r²SCAN": 0.067, "LAK": 0.07, "HSE06": 0.069}]}, {"quantity": "the size of ²H's C_Q at a hydroxyl's H at charge +2, in MHz", "methods_and_checks": ["Plane-wave PAW DFT in VASP 6.6.1, with the potentials In_d, Ga_d_GW, Zn, O and H, at 450 eV, in a periodic amorphous cell of about 72 metal atoms, made self-consistent at the one k-point (¼, ¼, ¼). Each run begins with a rough one in PBEsol, which in a charged cell gives a BRMIX warning, as it starts from neutral atoms. Every run is a single point at a structure that r²SCAN relaxed in our DFT code, in a cell that a learned potential had quenched. A defect's structure is a minimum from a search about one site. It needn't be the lowest there, nor its charge the stable one. The cell has one defect for about 100 O, and a uniform background cancels any charge. Its O are matched to the perfect film's by the least movement, which also names any vacant site, and a distance from the defect is from the nearest of that site and its H. r²SCAN and LAK are meta-GGAs, and HSE06 is a screened hybrid. A quadrupole coupling, as NMR sees it, is C_Q = eQV_zz/h, where V_zz is the largest principal value in size of the electric field gradient at the nucleus, with the atoms at rest and no spin. η is that tensor's asymmetry, from 0 to 1, and near 1 the sign of C_Q means little. Q is 2.85783 for ²H, −25.58 for ¹⁷O, 772 for ¹¹⁵In, 107 for ⁷¹Ga and 122 for ⁶⁷Zn, in mb (Pyykkö, Mol. Phys. 116, 1328, 2018), the last good to 8%. The cores are frozen, so their polarisation is left out. The atoms described are any H, any hydroxyl's O, the nearest metal to any H on metal and, where electrons are trapped, the nearby metal or pair of metals whose spheres gain most s electrons in r²SCAN. Beside an H, those must also match the metals that hold the electrons in our DFT code. If that leaves no O or no metal, the most changed one is added, which is that within 4 Å whose 1s level the defect moves most, up or down. In, Ga and Zn count as bonded to O within 2.65, 2.35 and 2.5 Å, and to H within 2.45, 2.2 and 2.25, and H to O within 1.3. Against PySCF's r²SCAN with all electrons in 11 small molecules, the gradients at In, Ga and Zn were on average 10 to 12% too small with the usual potentials, and 2 to 4% with semicore ones, which free the next s and p shells. With either they were about 4% too small at O, and 3% too large at H. In four cells of amorphous InGaZnO₄, semicore potentials raised In's by 10%, Ga's by 9% and Zn's by 4%. No value here is corrected for that. In five defects' cells with the usual potentials, a cutoff of 600 eV or four k-points moved an element's in r²SCAN by under 1% on average. No larger cell was tried, and no second code has repeated a film. Against seven measured couplings of Zn, Ga and O in crystalline oxides and hydroxides, r²SCAN's median miss was 20%, which misses our bar of 15%, LAK's 20% and HSE06's 18%. r²SCAN's were 20 to 26% too small at three Ga, 43% at the one Zn, and up to 17% too large at three O. With semicore potentials, which we tried afterwards, its median miss was 18%. We found none at In or H, or in a film."], "members": [{"r²SCAN": 0.27, "LAK": 0.27, "HSE06": 0.271}, {"r²SCAN": 0.186, "LAK": 0.184, "HSE06": 0.186}, {"r²SCAN": 0.294, "LAK": 0.295, "HSE06": 0.295}, {"note": "Its form leaves a lasting rearrangement of the film.", "r²SCAN": 0.299, "LAK": 0.3, "HSE06": 0.3}, {"r²SCAN": 0.297, "LAK": 0.298, "HSE06": 0.298}, {"r²SCAN": 0.299, "LAK": 0.299, "HSE06": 0.3}, {"r²SCAN": 0.306, "LAK": 0.307, "HSE06": 0.307}]}, {"quantity": "the size of ¹¹⁵In's C_Q at the nearest metal to an H on metal at charge 0, in MHz", "methods_and_checks": ["Plane-wave PAW DFT in VASP 6.6.1, with the potentials In_d, Ga_d_GW, Zn, O and H, at 450 eV, in a periodic amorphous cell of about 72 metal atoms, made self-consistent at the one k-point (¼, ¼, ¼). Each run begins with a rough one in PBEsol, which in a charged cell gives a BRMIX warning, as it starts from neutral atoms. Every run is a single point at a structure that r²SCAN relaxed in our DFT code, in a cell that a learned potential had quenched. A defect's structure is a minimum from a search about one site. It needn't be the lowest there, nor its charge the stable one. The cell has one defect for about 100 O, and a uniform background cancels any charge. Its O are matched to the perfect film's by the least movement, which also names any vacant site, and a distance from the defect is from the nearest of that site and its H. r²SCAN and LAK are meta-GGAs, and HSE06 is a screened hybrid. A quadrupole coupling, as NMR sees it, is C_Q = eQV_zz/h, where V_zz is the largest principal value in size of the electric field gradient at the nucleus, with the atoms at rest and no spin. η is that tensor's asymmetry, from 0 to 1, and near 1 the sign of C_Q means little. Q is 2.85783 for ²H, −25.58 for ¹⁷O, 772 for ¹¹⁵In, 107 for ⁷¹Ga and 122 for ⁶⁷Zn, in mb (Pyykkö, Mol. Phys. 116, 1328, 2018), the last good to 8%. The cores are frozen, so their polarisation is left out. The atoms described are any H, any hydroxyl's O, the nearest metal to any H on metal and, where electrons are trapped, the nearby metal or pair of metals whose spheres gain most s electrons in r²SCAN. Beside an H, those must also match the metals that hold the electrons in our DFT code. If that leaves no O or no metal, the most changed one is added, which is that within 4 Å whose 1s level the defect moves most, up or down. In, Ga and Zn count as bonded to O within 2.65, 2.35 and 2.5 Å, and to H within 2.45, 2.2 and 2.25, and H to O within 1.3. Against PySCF's r²SCAN with all electrons in 11 small molecules, the gradients at In, Ga and Zn were on average 10 to 12% too small with the usual potentials, and 2 to 4% with semicore ones, which free the next s and p shells. With either they were about 4% too small at O, and 3% too large at H. In four cells of amorphous InGaZnO₄, semicore potentials raised In's by 10%, Ga's by 9% and Zn's by 4%. No value here is corrected for that. In five defects' cells with the usual potentials, a cutoff of 600 eV or four k-points moved an element's in r²SCAN by under 1% on average. No larger cell was tried, and no second code has repeated a film. Against seven measured couplings of Zn, Ga and O in crystalline oxides and hydroxides, r²SCAN's median miss was 20%, which misses our bar of 15%, LAK's 20% and HSE06's 18%. r²SCAN's were 20 to 26% too small at three Ga, 43% at the one Zn, and up to 17% too large at three O. With semicore potentials, which we tried afterwards, its median miss was 18%. We found none at In or H, or in a film."], "members": [{"member": "cell 1, site 149, In 23 (3 O and 1 H)", "r²SCAN": 481.0, "LAK": 467.0, "HSE06": 499.0}, {"member": "cell 4, site 97, In 18 (3 O and 1 H)", "r²SCAN": 456.0, "LAK": 442.0, "HSE06": 474.0}, {"member": "cell 5, site 150, In 6 (5 O and 1 H)", "r²SCAN": 198.0, "LAK": 194.0, "HSE06": 207.0}, {"member": "cell 7, site 148, In 17 (4 O and 1 H)", "r²SCAN": 285.0, "LAK": 283.0, "HSE06": 299.0}, {"member": "cell 8, site 99, In 16 (4 O and 1 H)", "note": "Its form lies over another that a wider search found at its site.", "r²SCAN": 189.0, "LAK": 189.0, "HSE06": 197.0}, {"member": "cell 8, site 99, from a later search, In 16 (4 O and 1 H)", "note": "Its form leaves a lasting rearrangement of the film.", "r²SCAN": 92.0, "LAK": 93.0, "HSE06": 96.0}], "agreement": {"margin": 2.0, "all methods": {"on_each_member's_sign": {"agree": 6, "disagree": 0}, "on_each_pair's_order": {"agree": 15, "disagree": 0}}, "LAK against r²SCAN": {"on_each_member's_sign": {"agree": 6, "disagree": 0}, "on_each_pair's_order": {"agree": 15, "disagree": 0}, "mean_difference": -5.5, "mean_absolute_difference_as_percent_of_the_mean_size": 2.1, "mean_absolute_difference_in_changes_between_members_as_percent_of_their_mean_size": 4.2}, "HSE06 against r²SCAN": {"on_each_member's_sign": {"agree": 6, "disagree": 0}, "on_each_pair's_order": {"agree": 15, "disagree": 0}, "mean_difference": 11.8, "mean_absolute_difference_as_percent_of_the_mean_size": 4.2, "mean_absolute_difference_in_changes_between_members_as_percent_of_their_mean_size": 3.7}}}, {"quantity": "the size of ¹⁷O's C_Q at the most changed O within 4 Å at charge 0, in MHz", "methods_and_checks": ["Plane-wave PAW DFT in VASP 6.6.1, with the potentials In_d, Ga_d_GW, Zn, O and H, at 450 eV, in a periodic amorphous cell of about 72 metal atoms, made self-consistent at the one k-point (¼, ¼, ¼). Each run begins with a rough one in PBEsol, which in a charged cell gives a BRMIX warning, as it starts from neutral atoms. Every run is a single point at a structure that r²SCAN relaxed in our DFT code, in a cell that a learned potential had quenched. A defect's structure is a minimum from a search about one site. It needn't be the lowest there, nor its charge the stable one. The cell has one defect for about 100 O, and a uniform background cancels any charge. Its O are matched to the perfect film's by the least movement, which also names any vacant site, and a distance from the defect is from the nearest of that site and its H. r²SCAN and LAK are meta-GGAs, and HSE06 is a screened hybrid. A quadrupole coupling, as NMR sees it, is C_Q = eQV_zz/h, where V_zz is the largest principal value in size of the electric field gradient at the nucleus, with the atoms at rest and no spin. η is that tensor's asymmetry, from 0 to 1, and near 1 the sign of C_Q means little. Q is 2.85783 for ²H, −25.58 for ¹⁷O, 772 for ¹¹⁵In, 107 for ⁷¹Ga and 122 for ⁶⁷Zn, in mb (Pyykkö, Mol. Phys. 116, 1328, 2018), the last good to 8%. The cores are frozen, so their polarisation is left out. The atoms described are any H, any hydroxyl's O, the nearest metal to any H on metal and, where electrons are trapped, the nearby metal or pair of metals whose spheres gain most s electrons in r²SCAN. Beside an H, those must also match the metals that hold the electrons in our DFT code. If that leaves no O or no metal, the most changed one is added, which is that within 4 Å whose 1s level the defect moves most, up or down. In, Ga and Zn count as bonded to O within 2.65, 2.35 and 2.5 Å, and to H within 2.45, 2.2 and 2.25, and H to O within 1.3. Against PySCF's r²SCAN with all electrons in 11 small molecules, the gradients at In, Ga and Zn were on average 10 to 12% too small with the usual potentials, and 2 to 4% with semicore ones, which free the next s and p shells. With either they were about 4% too small at O, and 3% too large at H. In four cells of amorphous InGaZnO₄, semicore potentials raised In's by 10%, Ga's by 9% and Zn's by 4%. No value here is corrected for that. In five defects' cells with the usual potentials, a cutoff of 600 eV or four k-points moved an element's in r²SCAN by under 1% on average. No larger cell was tried, and no second code has repeated a film. Against seven measured couplings of Zn, Ga and O in crystalline oxides and hydroxides, r²SCAN's median miss was 20%, which misses our bar of 15%, LAK's 20% and HSE06's 18%. r²SCAN's were 20 to 26% too small at three Ga, 43% at the one Zn, and up to 17% too large at three O. With semicore potentials, which we tried afterwards, its median miss was 18%. We found none at In or H, or in a film."], "members": [{"member": "cell 1, site 149, O 74 (In2Zn)", "r²SCAN": 4.83, "LAK": 4.26, "HSE06": 5.12}, {"member": "cell 2, site 135, O 75 (Ga2Zn)", "r²SCAN": 5.31, "LAK": 4.88, "HSE06": 5.48}, {"member": "cell 3, site 119, O 76 (GaZn2)", "note": "Its form lies over another that a wider search found at its site.", "r²SCAN": 3.5, "LAK": 3.23, "HSE06": 3.63}, {"member": "cell 3, site 119, from a later search, O 117 (InGaZn)", "note": "Its form leaves a lasting rearrangement of the film.", "r²SCAN": 4.55, "LAK": 4.2, "HSE06": 4.77}, {"member": "cell 4, site 97, O 76 (InGa2Zn)", "r²SCAN": 4.15, "LAK": 3.93, "HSE06": 4.33}, {"member": "cell 5, site 150, O 108 (In3Ga)", "r²SCAN": 2.28, "LAK": 2.18, "HSE06": 2.41}, {"member": "cell 6, site 102, O 139 (InGaZn)", "r²SCAN": 2.45, "LAK": 2.35, "HSE06": 2.61}, {"member": "cell 7, site 148, O 123 (In2Ga)", "r²SCAN": 4.71, "LAK": 4.35, "HSE06": 4.95}, {"member": "cell 8, site 99, O 160 (InGa2)", "note": "Its form lies over another that a wider search found at its site.", "r²SCAN": 5.23, "LAK": 4.9, "HSE06": 5.36}, {"member": "cell 8, site 99, from a later search, O 165 (In2Ga)", "note": "Its form leaves a lasting rearrangement of the film.", "r²SCAN": 5.42, "LAK": 4.98, "HSE06": 5.63}], "agreement": {"margin": 0.02, "all methods": {"on_each_member's_sign": {"agree": 10, "disagree": 0}, "on_each_pair's_order": {"agree": 43, "disagree": 1, "too_close_to_tell": 1}}, "LAK against r²SCAN": {"on_each_member's_sign": {"agree": 10, "disagree": 0}, "on_each_pair's_order": {"agree": 43, "disagree": 1, "too_close_to_tell": 1}, "mean_difference": -0.317, "mean_absolute_difference_as_percent_of_the_mean_size": 7.5, "mean_absolute_difference_in_changes_between_members_as_percent_of_their_mean_size": 13.4}, "HSE06 against r²SCAN": {"on_each_member's_sign": {"agree": 10, "disagree": 0}, "on_each_pair's_order": {"agree": 45, "disagree": 0}, "mean_difference": 0.186, "mean_absolute_difference_as_percent_of_the_mean_size": 4.4, "mean_absolute_difference_in_changes_between_members_as_percent_of_their_mean_size": 4.8}}}, {"quantity": "the size of ¹⁷O's C_Q at a hydroxyl's O at charge +2, in MHz", "methods_and_checks": ["Plane-wave PAW DFT in VASP 6.6.1, with the potentials In_d, Ga_d_GW, Zn, O and H, at 450 eV, in a periodic amorphous cell of about 72 metal atoms, made self-consistent at the one k-point (¼, ¼, ¼). Each run begins with a rough one in PBEsol, which in a charged cell gives a BRMIX warning, as it starts from neutral atoms. Every run is a single point at a structure that r²SCAN relaxed in our DFT code, in a cell that a learned potential had quenched. A defect's structure is a minimum from a search about one site. It needn't be the lowest there, nor its charge the stable one. The cell has one defect for about 100 O, and a uniform background cancels any charge. Its O are matched to the perfect film's by the least movement, which also names any vacant site, and a distance from the defect is from the nearest of that site and its H. r²SCAN and LAK are meta-GGAs, and HSE06 is a screened hybrid. A quadrupole coupling, as NMR sees it, is C_Q = eQV_zz/h, where V_zz is the largest principal value in size of the electric field gradient at the nucleus, with the atoms at rest and no spin. η is that tensor's asymmetry, from 0 to 1, and near 1 the sign of C_Q means little. Q is 2.85783 for ²H, −25.58 for ¹⁷O, 772 for ¹¹⁵In, 107 for ⁷¹Ga and 122 for ⁶⁷Zn, in mb (Pyykkö, Mol. Phys. 116, 1328, 2018), the last good to 8%. The cores are frozen, so their polarisation is left out. The atoms described are any H, any hydroxyl's O, the nearest metal to any H on metal and, where electrons are trapped, the nearby metal or pair of metals whose spheres gain most s electrons in r²SCAN. Beside an H, those must also match the metals that hold the electrons in our DFT code. If that leaves no O or no metal, the most changed one is added, which is that within 4 Å whose 1s level the defect moves most, up or down. In, Ga and Zn count as bonded to O within 2.65, 2.35 and 2.5 Å, and to H within 2.45, 2.2 and 2.25, and H to O within 1.3. Against PySCF's r²SCAN with all electrons in 11 small molecules, the gradients at In, Ga and Zn were on average 10 to 12% too small with the usual potentials, and 2 to 4% with semicore ones, which free the next s and p shells. With either they were about 4% too small at O, and 3% too large at H. In four cells of amorphous InGaZnO₄, semicore potentials raised In's by 10%, Ga's by 9% and Zn's by 4%. No value here is corrected for that. In five defects' cells with the usual potentials, a cutoff of 600 eV or four k-points moved an element's in r²SCAN by under 1% on average. No larger cell was tried, and no second code has repeated a film. Against seven measured couplings of Zn, Ga and O in crystalline oxides and hydroxides, r²SCAN's median miss was 20%, which misses our bar of 15%, LAK's 20% and HSE06's 18%. r²SCAN's were 20 to 26% too small at three Ga, 43% at the one Zn, and up to 17% too large at three O. With semicore potentials, which we tried afterwards, its median miss was 18%. We found none at In or H, or in a film."], "members": [{"member": "cell 1, site 149, O 86 (InZn)", "r²SCAN": 7.07, "LAK": 6.9, "HSE06": 7.14}, {"member": "cell 2, site 135, O 80 (InGa2)", "r²SCAN": 3.78, "LAK": 3.94, "HSE06": 3.84}, {"member": "cell 3, site 119, O 121 (In2Zn)", "r²SCAN": 6.48, "LAK": 6.65, "HSE06": 6.51}, {"member": "cell 4, site 97, O 76 (GaZn)", "note": "Its form leaves a lasting rearrangement of the film.", "r²SCAN": 7.06, "LAK": 7.14, "HSE06": 7.13}, {"member": "cell 5, site 150, O 140 (Ga2)", "r²SCAN": 8.11, "LAK": 7.86, "HSE06": 8.22}, {"member": "cell 6, site 102, O 110 (InZn)", "r²SCAN": 7.75, "LAK": 7.44, "HSE06": 7.89}, {"member": "cell 7, site 148, O 123 (InGa)", "r²SCAN": 7.45, "LAK": 7.31, "HSE06": 7.6}]}, {"quantity": "the size of ⁶⁷Zn's C_Q at the nearest metal to an H on metal at charge 0, in MHz", "methods_and_checks": ["Plane-wave PAW DFT in VASP 6.6.1, with the potentials In_d, Ga_d_GW, Zn, O and H, at 450 eV, in a periodic amorphous cell of about 72 metal atoms, made self-consistent at the one k-point (¼, ¼, ¼). Each run begins with a rough one in PBEsol, which in a charged cell gives a BRMIX warning, as it starts from neutral atoms. Every run is a single point at a structure that r²SCAN relaxed in our DFT code, in a cell that a learned potential had quenched. A defect's structure is a minimum from a search about one site. It needn't be the lowest there, nor its charge the stable one. The cell has one defect for about 100 O, and a uniform background cancels any charge. Its O are matched to the perfect film's by the least movement, which also names any vacant site, and a distance from the defect is from the nearest of that site and its H. r²SCAN and LAK are meta-GGAs, and HSE06 is a screened hybrid. A quadrupole coupling, as NMR sees it, is C_Q = eQV_zz/h, where V_zz is the largest principal value in size of the electric field gradient at the nucleus, with the atoms at rest and no spin. η is that tensor's asymmetry, from 0 to 1, and near 1 the sign of C_Q means little. Q is 2.85783 for ²H, −25.58 for ¹⁷O, 772 for ¹¹⁵In, 107 for ⁷¹Ga and 122 for ⁶⁷Zn, in mb (Pyykkö, Mol. Phys. 116, 1328, 2018), the last good to 8%. The cores are frozen, so their polarisation is left out. The atoms described are any H, any hydroxyl's O, the nearest metal to any H on metal and, where electrons are trapped, the nearby metal or pair of metals whose spheres gain most s electrons in r²SCAN. Beside an H, those must also match the metals that hold the electrons in our DFT code. If that leaves no O or no metal, the most changed one is added, which is that within 4 Å whose 1s level the defect moves most, up or down. In, Ga and Zn count as bonded to O within 2.65, 2.35 and 2.5 Å, and to H within 2.45, 2.2 and 2.25, and H to O within 1.3. Against PySCF's r²SCAN with all electrons in 11 small molecules, the gradients at In, Ga and Zn were on average 10 to 12% too small with the usual potentials, and 2 to 4% with semicore ones, which free the next s and p shells. With either they were about 4% too small at O, and 3% too large at H. In four cells of amorphous InGaZnO₄, semicore potentials raised In's by 10%, Ga's by 9% and Zn's by 4%. No value here is corrected for that. In five defects' cells with the usual potentials, a cutoff of 600 eV or four k-points moved an element's in r²SCAN by under 1% on average. No larger cell was tried, and no second code has repeated a film. Against seven measured couplings of Zn, Ga and O in crystalline oxides and hydroxides, r²SCAN's median miss was 20%, which misses our bar of 15%, LAK's 20% and HSE06's 18%. r²SCAN's were 20 to 26% too small at three Ga, 43% at the one Zn, and up to 17% too large at three O. With semicore potentials, which we tried afterwards, its median miss was 18%. We found none at In or H, or in a film."], "members": [{"member": "cell 2, site 135, Zn 59 (3 O and 1 H)", "r²SCAN": 20.5, "LAK": 20.8, "HSE06": 21.1}, {"member": "cell 3, site 119, Zn 54 (3 O and 1 H)", "note": "Its form lies over another that a wider search found at its site.", "r²SCAN": 24.9, "LAK": 25.0, "HSE06": 26.1}, {"member": "cell 3, site 119, Zn 55 (3 O and 1 H)", "note": "Its form lies over another that a wider search found at its site.", "r²SCAN": 29.7, "LAK": 29.8, "HSE06": 31.3}, {"member": "cell 3, site 119, from a later search, Zn 69 (3 O and 1 H)", "note": "Its form leaves a lasting rearrangement of the film.", "r²SCAN": 24.5, "LAK": 24.6, "HSE06": 24.6}, {"member": "cell 4, site 97, Zn 55 (4 O and 1 H)", "r²SCAN": 14.3, "LAK": 14.2, "HSE06": 14.4}, {"member": "cell 6, site 102, Zn 54 (4 O and 2 H)", "r²SCAN": 8.5, "LAK": 8.8, "HSE06": 8.8}], "agreement": {"margin": 0.2, "all methods": {"on_each_member's_sign": {"agree": 6, "disagree": 0}, "on_each_pair's_order": {"agree": 15, "disagree": 0}}, "LAK against r²SCAN": {"on_each_member's_sign": {"agree": 6, "disagree": 0}, "on_each_pair's_order": {"agree": 15, "disagree": 0}, "mean_difference": 0.133, "mean_absolute_difference_as_percent_of_the_mean_size": 0.8, "mean_absolute_difference_in_changes_between_members_as_percent_of_their_mean_size": 1.8}, "HSE06 against r²SCAN": {"on_each_member's_sign": {"agree": 6, "disagree": 0}, "on_each_pair's_order": {"agree": 15, "disagree": 0}, "mean_difference": 0.65, "mean_absolute_difference_as_percent_of_the_mean_size": 3.2, "mean_absolute_difference_in_changes_between_members_as_percent_of_their_mean_size": 7.8}}}]}